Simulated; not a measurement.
{"formula": "LaCO", "space_group": "C2/m", "property": "point defect", "of": {"defect": "interstitial H"}, "method": {"name": "r²SCAN supercell at one k-point, searched from several starting structures in PBEsol, corrected for its size, and set against HSE06's band edges", "program": "VASP 6.6.1, with our DFT code for the band edges and the permittivity, and pydefect 0.10.1 for the correction", "known_error": "This sort of defect wasn't checked systematically, but donors' levels deeper than 0.1 eV were 0.4 eV from measured ones on average, and anion vacancies' 0.6 eV; formation energies were 0.5 eV off for Schottky and Frenkel pairs, nearly all in halides, and a like calculation of neutral oxygen vacancies was 0.8 eV off."}, "notes": ["Charges from +1 to −1 were calculated, in a supercell of 48 atoms whose images lie 9.7 Å apart. There, at one mean-value k-point, away from Γ, VASP relaxed twelve defect structures with PBEsol, and then, with r²SCAN, the best at each charge that the defect held. A relaxation stops, often at its first step in the second functional, once it is predicted to gain under 4 meV more in the first or 8 meV in the second, and that gain is counted. One that runs out of steps may have up to 50 meV left. The size correction (after Kumagai and Oba) uses a static permittivity of 12.9 to 15.1 by axis.", "Only its likeliest places were calculated, so a lower one may have been missed. Only the nearest neighbours are listed, so longer bonds may be left out. HSE06 often makes so wide a gap too narrow, by a few tenths of an eV or, in the widest, by over 2 eV, so levels may lie further from one edge or both than is given, and one just inside the true gap may be missed. The edges' error also passes into the formation energies of charged states, and of those with a shallow or localised carrier.", "The remaining notes are on the crystal's structure and ground state.", "The gap in r²SCAN is typically 20 to 30% too narrow, by our tests."], "caution": "Some of these results are doubtful; see the notes after them.", "values": {"host_band_gap_eV": 4.42, "stable_charges": null, "transition_levels": [{"charges": "+1/0", "above_valence_band_eV": null, "below_conduction_band_eV": null}, {"charges": "0/-1", "above_valence_band_eV": null, "below_conduction_band_eV": null}], "formation_energy_with_fermi_level_at_valence_band_top_eV": {"+1": -1.49, "0": null, "-1": 4.38}, "formation_energy_with_fermi_level_in_mid_gap_eV": null, "growth_for_these_energies": {"favours_the_defect": "most", "chemical_potentials_from_elements_at_0_K_eV": {"H": -0.81}, "in_equilibrium_with": ["the phases into which the crystal would decompose, in its place", "solid LaC₄ from our own calculations", "solid LaC₂ from the Materials Project", "solid La₂O₃ from the Materials Project", "solid LaHO from the Materials Project"]}, "unpaired_electrons": {"+1": 0, "0": 1, "-1": 0}}, "structure": {"cell": {"a": 7.087, "b": 4.003, "c": 7.351, "beta": 95.47}, "sites": [["La", "4i", 0.184, 0, 0.2077], ["C", "4i", 0.4594, 0, 0.5718], ["O", "4i", 0.1524, 0, 0.8794]], "relaxed_in": "r²SCAN", "starting_structure": "a calculated one from the Materials Project"}, "ground_state": {"method": "r²SCAN", "program": "our DFT code", "energy_above_hull_meV_per_atom": 34, "magnetic_order": "none"}, "notes_on_the_results": {"notes": ["Aligned by the mean electrostatic potential, HSE06's valence-band top lies 0.63 eV below r²SCAN's, and its conduction-band bottom 0.38 eV above r²SCAN's, whose gap is 3.41 eV with the supercell's settings. Unless it is said below, a deep level stays put while those edges move, so its depth changes by that edge's shift.", "At a charge of +1, it has 1 C at 1.08 Å, and one C atom has moved 1.0 Å towards it. At a charge of −1, it has 6 O at 2.59 to 2.63 Å, 6 La at 2.68 to 2.76 Å and 2 C at 3.15 Å. At a charge of 0 the defect has the localised electron. 36% of its orbital is on one C, with 14% on another C, 9% on one H and 14% in all on two La nearby. The first C's bond to C, of 1.24 Å, lengthens by 0.06 Å, and its 5 bonds to La, of 2.86 to 3.45 Å, change by between −0.65 and +0.51 Å. The C moves 0.70 Å relative to those neighbours. Farther out, one H at 2.31 Å moves most, by 2.31 Å.", "These energies put the crystal 34 meV per atom above its competing phases of other formulas, so it is taken as level with them, which narrows the chemical potentials' range or fixes them. From H₂ gas at 1000 K and 1 bar, whatever else that would form, H⁺ costs −1.59 eV with the Fermi level at the valence-band top.", "The following capture's numbers are only for information, and aren't settled, since the energy of one of its two charges isn't. At a charge of 0 the defect can capture a hole from the valence-band top, which frees 2.86 eV. The atoms then rearrange, by 5.4 amu^½ Å in mass-weighted distance, and give 1.21 eV to phonons, so the emission peaks at 1.65 eV. Of that relaxation, 0.33 eV is the correction for the cell's size, mostly for the ions' polarisation beyond it. The motion and its forces are only those within the cell. An atom moves by 1.5 Å or more, so that distance is too long if a like site lies nearer. By the forces that set off that motion, the phonons' mean energy is 91 meV, and so the Huang–Rhys factor is 13. That makes the band 0.78 eV wide at half its height in the cold, and 0.80 eV at 300 K. The two states' parabolas cross 0.56 eV up, which is the classical barrier to capture without light. Any error in HSE06's gap passes into these energies.", "Much of the conduction-band bottom lies on La, whose 4f levels r²SCAN misplaces, so the defect's levels are less sure than usual.", "At a charge of 0 the electron is loosely trapped. In our tests such ones came out up to 1.1 eV deeper than in HSE06, so that charge's energy and levels aren't settled. That charge may be the lowest in mid-gap, so the energy there isn't settled.", "These numbers aren't settled, and are only for information. The charges that came out stable are +1, 0 and −1. With the Fermi level at the valence-band top, the formation energy came out at 1.36 eV at a charge of 0. A localised carrier's energy is from an orbital of the distorted cell without it, and moves with its band edge from r²SCAN to HSE06. Counted from the valence-band top, the runs put the level (+1/0) at 2.85 eV and the level (0/−1) at 3.02 eV. In mid-gap the formation energy came out at 0.72 eV.", "H₂ and O₂ are taken as no richer than at 1000 K and 1 bar, and all else is at 0 K. Steam and hydrogen's other gaseous compounds are counted only as solids at 0 K, so in a crystal that hydrogen reduces easily the true formation energy is higher. With the Fermi level less than 1.49 eV above the valence-band top, or less than 0.04 eV below the conduction-band bottom, its energy is below zero, so it would form until it had pushed the Fermi level back."]}, "run_times": {"this_property": ["Our DFT code, r²SCAN single point (6 atoms, 96 k-points): 7 s on 4 vCPUs (AMD EPYC).", "Our DFT code, HSE06 single point with band energies (6 atoms, 50 k-points, bands at 3 k-points): 30 s on 16 vCPUs (AMD EPYC).", "Our DFT code, r²SCAN single point with band energies (6 atoms, 192 k-points, bands at 4 k-points): 9 s on 4 vCPUs (AMD EPYC).", "Our DFT code, r²SCAN DFPT Γ-point phonons, permittivity and Born charges with their ground state (6 atoms, 96 k-points, further k-points of its own for the field's response): 13 s on 16 vCPUs (AMD EPYC).", "pydefect, finite-size charge corrections, 23 runs: 2 to 5 s each on 4 vCPUs, summing to 61 s.", "Its runs, timed or not, include those on the perfect crystal, and any on an element, but not those behind its hull of competing phases."]}}